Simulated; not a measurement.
{"formula": "Ba2MgRh2", "space_group": "Immm", "property": "Bader charges", "method": {"name": "r²SCAN, with Bader's analysis of the density", "program": "our DFT code", "known_error": "In our tests on over 100 crystals, our DFT code's and VASP's mean charges of an element differed by 0.01 e in the median, and by about 0.3 e at most, in perchlorates, where our DFT code's match a calculation with all the electrons."}, "notes": ["A Bader charge is not an oxidation state: in a salt it's usually smaller, and in an alloy it also counts how the atoms share the space.", "Our own script averages the atoms' charges, and gives any maximum of the density on a bond between two like atoms of a non-metal or metalloid to those atoms.", "Electrons between the atoms, as in an electride, count as an atom's unless the density has a maximum there."], "structure": {"cell": {"a": 4.272, "b": 6.22, "c": 9.748}, "sites": [["Ba", "4i", 0, 0, 0.3077], ["Mg", "2b", 0, 0.5, 0.5], ["Rh", "4g", 0, 0.255, 0]], "relaxed_in": "r²SCAN", "starting_structure": "a calculated one from the Alexandria database"}, "values": {"mean_charges_e": {"Ba": 1.03, "Mg": 1.32, "Rh": -1.69}, "mean_basin_volumes_Å3": {"Ba": 27.7, "Mg": 9.5, "Rh": 32.3}}, "ground_state": {"method": "r²SCAN", "program": "our DFT code", "energy_above_hull_meV_per_atom": 65, "magnetic_order": "none"}, "run_times": {"this_property": ["Our DFT code, r²SCAN single point with Bader charges (5 atoms, 675 k-points): 13 s on 4 vCPUs (AMD EPYC)."]}}